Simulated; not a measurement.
{"formula": "K2CuMgCl5", "space_group": "Cmc2_1", "property": "electric field gradients and quadrupole couplings", "method": {"name": "r²SCAN+rVV10", "program": "dft", "known_error": "In our tests on 74 crystals, 83 quadrupole couplings of various elements lay typically 10% from the measured ones, and within 25% four times in five, though small ones can be far off."}, "notes": ["The gradients are for atoms at rest. Vzz is the tensor's principal value of largest size. A coupling is the size of eQVzz/h, for the isotope's tabulated quadrupole moment Q (Stone, IAEA, INDC(NDS)-0833, 2021). A site's number counts its element's sites in the structure's order.", "The remaining notes are on the crystal's structure and ground state.", "r²SCAN binds monovalent Cu in halides too weakly against divalent Cu and the metal, by 0.3 to 0.5 eV for each Cu atom in our tests against measurement. So it makes the real CuCl, CuBr and CuI unstable, and halides with less Cu too stable.", "r²SCAN+rVV10 puts Cu's and Ag's filled d levels too high, so such a compound's gap is typically 1 to 2 eV too narrow, and can close."], "caution": "Some of these results are doubtful; see the notes after them.", "structure": {"cell": {"a": 3.856, "b": 17.806, "c": 12.454}, "sites": [["K", "4a", 0, 0.1154, 0], ["K", "4a", 0, 0.1291, 0.3767], ["Cu", "4a", 0, 0.4521, 0.2491], ["Mg", "4a", 0, 0.2064, 0.6747], ["Cl", "4a", 0, 0.0646, 0.6543], ["Cl", "4a", 0, 0.2904, 0.0404], ["Cl", "4a", 0, 0.3048, 0.3121], ["Cl", "4a", 0, 0.3429, 0.6861], ["Cl", "4a", 0, 0.501, 0.4122]], "relaxed_in": "r²SCAN+rVV10", "starting_structure": "a calculated one from the Alexandria database"}, "values": {"sites": {"K1": {"Vzz_1e21_V_per_m2": -1.94, "asymmetry": 0.41, "isotope": "39K", "quadrupole_coupling_size_MHz": 2.83, "highest_NQR_line_MHz": 1.45}, "K2": {"Vzz_1e21_V_per_m2": -0.83, "asymmetry": 0.62, "isotope": "39K", "quadrupole_coupling_size_MHz": 1.2, "highest_NQR_line_MHz": 0.64}, "Cu": {"Vzz_1e21_V_per_m2": 8.37, "asymmetry": 0.25, "Vzz_axis": "at 87° to its shortest bond (to Cl)", "isotope": "63Cu", "quadrupole_coupling_size_MHz": 44.5, "highest_NQR_line_MHz": 22.5}, "Mg": {"Vzz_1e21_V_per_m2": -0.83, "asymmetry": 0.75, "isotope": "25Mg", "quadrupole_coupling_size_MHz": 4.01, "highest_NQR_line_MHz": 1.11}, "Cl1": {"Vzz_1e21_V_per_m2": 4.82, "asymmetry": 0.84, "isotope": "35Cl", "quadrupole_coupling_size_MHz": 9.51, "highest_NQR_line_MHz": 5.28}, "Cl2": {"Vzz_1e21_V_per_m2": -5.6, "asymmetry": 0.8, "isotope": "35Cl", "quadrupole_coupling_size_MHz": 11.1, "highest_NQR_line_MHz": 6.09}, "Cl3": {"Vzz_1e21_V_per_m2": 3.57, "asymmetry": 0.7, "isotope": "35Cl", "quadrupole_coupling_size_MHz": 7.05, "highest_NQR_line_MHz": 3.8}, "Cl4": {"Vzz_1e21_V_per_m2": 4.91, "asymmetry": 0.58, "isotope": "35Cl", "quadrupole_coupling_size_MHz": 9.7, "highest_NQR_line_MHz": 5.12}, "Cl5": {"Vzz_1e21_V_per_m2": 7.67, "asymmetry": 0.37, "isotope": "35Cl", "quadrupole_coupling_size_MHz": 15.1, "highest_NQR_line_MHz": 7.74}}}, "ground_state": {"method": "r²SCAN+rVV10", "program": "dft", "energy_above_hull_meV_per_atom": 21, "magnetic_order": "none"}, "notes_on_the_results": {"notes": ["By Löwdin's projections, Cu's d orbitals hold 9.89 electrons, and dxy + dx²−y² − (dxz + dyz)/2 − dz² is 0.00, with z along the axis of Vzz. These counts move charge from anions to cations, so they compare only between sites with like neighbours, and to about 0.03 electron. A positive imbalance makes Vzz more positive, but uneven p orbitals, which aren't counted, often outweigh it.", "Where the asymmetry is near 1, Vzz's sign and axis say little."]}, "run_times": {"this_property": ["r²SCAN+rVV10 single point with electric field gradients (18 atoms, 120 k-points): 20 s on 16 vCPUs (Intel Xeon).", "r²SCAN+rVV10 single point (18 atoms, 120 k-points): 36 s on 16 vCPUs (Intel Xeon).", "Together these used 15 vCPU-minutes."]}}